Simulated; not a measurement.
{"formula": "Co3Mn3Sb2O16", "space_group": "P1", "property": "electric field gradients and quadrupole couplings", "method": {"name": "r²SCAN+U (U = 2.3 eV on Co and 1.7 eV on Mn)", "program": "dft", "known_error": "In our tests on 74 crystals, none a known magnet or with a U, 83 quadrupole couplings lay typically 10% from the measured ones, but small ones can be far off, and in four salts with nearly degenerate d orbitals Fe's Mössbauer splittings were mostly 1.6 to 3 times too large."}, "notes": ["The gradients are for atoms at rest. Vzz is the tensor's principal value of largest size. A coupling is the size of eQVzz/h, for the isotope's tabulated quadrupole moment Q (Stone, IAEA, INDC(NDS)-0833, 2021). A site's number counts its element's sites in the structure's order.", "Spin–orbit coupling is left out, which can move the gradients at and beside Sb. In our tests it moved some heavy elements' by next to nothing, and Bi's in Bi₂Se₃ by over half.", "The gradients are those of the magnetic state, whose order, uneven filling of the orbitals or slight distortion can give a site a gradient or an asymmetry that the structure's symmetry forbids. Where it makes a site's atoms differ, the largest is given. An NQR line leaves out the hyperfine field of that order, which would split it.", "The remaining notes are on the crystal's structure and ground state.", "In our tests on oxides, the gap in r²SCAN with a U missed measured ones by 0.5 eV on average, and was about as often too wide as too narrow.", "r²SCAN+U can choose the wrong magnetic order, or give one to a crystal that really has none."], "caution": "Some of these results are doubtful; see the notes after them.", "values": {"sites": {"Co1": {"Vzz_1e21_V_per_m2": 13.2, "asymmetry": 0.17, "isotope": "59Co", "quadrupole_coupling_size_MHz": 134, "highest_NQR_line_MHz": 28.7}, "Co2": {"Vzz_1e21_V_per_m2": -2.09, "asymmetry": 0.12, "isotope": "59Co", "quadrupole_coupling_size_MHz": 21.3, "highest_NQR_line_MHz": 4.55}, "Co3": {"Vzz_1e21_V_per_m2": -2.9, "asymmetry": 0.18, "isotope": "59Co", "quadrupole_coupling_size_MHz": 29.4, "highest_NQR_line_MHz": 6.29}, "Mn1": {"Vzz_1e21_V_per_m2": -3.03, "asymmetry": 0.62, "isotope": "55Mn", "quadrupole_coupling_size_MHz": 24.2, "highest_NQR_line_MHz": 6.82}, "Mn2": {"Vzz_1e21_V_per_m2": -3.43, "asymmetry": 0.42, "isotope": "55Mn", "quadrupole_coupling_size_MHz": 27.4, "highest_NQR_line_MHz": 7.95}, "Mn3": {"Vzz_1e21_V_per_m2": -3.52, "asymmetry": 0.38, "isotope": "55Mn", "quadrupole_coupling_size_MHz": 28.1, "highest_NQR_line_MHz": 8.21}, "Sb1": {"Vzz_1e21_V_per_m2": -6.69, "asymmetry": 0.4, "Vzz_axis": "at 49° to its shortest bond (to O)", "isotope": "121Sb", "quadrupole_coupling_size_MHz": 87.9, "highest_NQR_line_MHz": 25.6}, "Sb2": {"Vzz_1e21_V_per_m2": -6.35, "asymmetry": 0.38, "Vzz_axis": "at 48° to its shortest bond (to O)", "isotope": "121Sb", "quadrupole_coupling_size_MHz": 83.4, "highest_NQR_line_MHz": 24.3}, "O1": {"Vzz_1e21_V_per_m2": -12.3, "asymmetry": 0.64, "isotope": "17O", "quadrupole_coupling_size_MHz": 7.62, "highest_NQR_line_MHz": 2.14}, "O2": {"Vzz_1e21_V_per_m2": 4.04, "asymmetry": 0.72, "isotope": "17O", "quadrupole_coupling_size_MHz": 2.5, "highest_NQR_line_MHz": 0.693}, "O3": {"Vzz_1e21_V_per_m2": -7.51, "asymmetry": 0.49, "isotope": "17O", "quadrupole_coupling_size_MHz": 4.65, "highest_NQR_line_MHz": 1.34}, "O4": {"Vzz_1e21_V_per_m2": -6.66, "asymmetry": 0.45, "isotope": "17O", "quadrupole_coupling_size_MHz": 4.12, "highest_NQR_line_MHz": 1.19}, "O5": {"Vzz_1e21_V_per_m2": -6.74, "asymmetry": 0.49, "isotope": "17O", "quadrupole_coupling_size_MHz": 4.17, "highest_NQR_line_MHz": 1.2}, "O6": {"Vzz_1e21_V_per_m2": -6.63, "asymmetry": 0.41, "isotope": "17O", "quadrupole_coupling_size_MHz": 4.11, "highest_NQR_line_MHz": 1.19}, "O7": {"Vzz_1e21_V_per_m2": -10.9, "asymmetry": 0.74, "isotope": "17O", "quadrupole_coupling_size_MHz": 6.72, "highest_NQR_line_MHz": 1.86}, "O8": {"Vzz_1e21_V_per_m2": -3.39, "asymmetry": 0.07, "isotope": "17O", "quadrupole_coupling_size_MHz": 2.1, "highest_NQR_line_MHz": 0.628}, "O9": {"Vzz_1e21_V_per_m2": -11.3, "asymmetry": 0.73, "isotope": "17O", "quadrupole_coupling_size_MHz": 7.01, "highest_NQR_line_MHz": 1.94}, "O10": {"Vzz_1e21_V_per_m2": -12.0, "asymmetry": 0.64, "isotope": "17O", "quadrupole_coupling_size_MHz": 7.42, "highest_NQR_line_MHz": 2.08}, "O11": {"Vzz_1e21_V_per_m2": -6.55, "asymmetry": 0.2, "isotope": "17O", "quadrupole_coupling_size_MHz": 4.05, "highest_NQR_line_MHz": 1.21}, "O12": {"Vzz_1e21_V_per_m2": -4.5, "asymmetry": 0.01, "isotope": "17O", "quadrupole_coupling_size_MHz": 2.79, "highest_NQR_line_MHz": 0.836}, "O13": {"Vzz_1e21_V_per_m2": 4.33, "asymmetry": 0.96, "isotope": "17O", "quadrupole_coupling_size_MHz": 2.68, "highest_NQR_line_MHz": 0.714}, "O14": {"Vzz_1e21_V_per_m2": -7.78, "asymmetry": 0.6, "isotope": "17O", "quadrupole_coupling_size_MHz": 4.82, "highest_NQR_line_MHz": 1.36}, "O15": {"Vzz_1e21_V_per_m2": -11.2, "asymmetry": 0.76, "isotope": "17O", "quadrupole_coupling_size_MHz": 6.9, "highest_NQR_line_MHz": 1.9}, "O16": {"Vzz_1e21_V_per_m2": -11.4, "asymmetry": 0.73, "isotope": "17O", "quadrupole_coupling_size_MHz": 7.05, "highest_NQR_line_MHz": 1.95}}}, "structure": {"cell": {"a": 5.662, "b": 5.669, "c": 9.088, "alpha": 89.96, "beta": 89.72, "gamma": 60.03}, "sites": [["Co", "1a", 0, 0, 0], ["Co", "1a", -0.0006, 0.4942, 0.0007], ["Co", "1a", 0.1709, 0.6641, 0.5003], ["Mn", "1a", 0.496, 1, -0.0013], ["Mn", "1a", 0.6647, 0.6655, 0.4987], ["Mn", "1a", 0.6654, 0.1685, 0.4985], ["Sb", "1a", 0.157, 0.1718, 0.7234], ["Sb", "1a", 0.4906, 0.5062, 0.2206], ["O", "1a", 0.147, 0.6762, 0.1138], ["O", "1a", 0.1626, 0.1612, 0.103], ["O", "1a", 0.3139, 0.8628, 0.8781], ["O", "1a", 0.316, 0.3124, 0.8771], ["O", "1a", 0.3511, 0.3487, 0.3768], ["O", "1a", 0.3507, 0.8003, 0.3778], ["O", "1a", 0.502, 0.9978, 0.6118], ["O", "1a", 0.503, 0.4977, 0.6046], ["O", "1a", 0.6665, 0.6738, 0.1129], ["O", "1a", 0.6668, 0.1586, 0.1116], ["O", "1a", 0.7995, 0.35, 0.376], ["O", "1a", 0.8324, 0.8335, 0.3994], ["O", "1a", 0.8349, 0.8343, 0.9021], ["O", "1a", 0.862, 0.3124, 0.8812], ["O", "1a", 0.9893, 0.5126, 0.6142], ["O", "1a", 0.991, 0.9972, 0.6131]], "relaxed_in": "r²SCAN+U (U = 2.3 eV on Co and 1.7 eV on Mn)", "starting_structure": "a calculated one from the Materials Project"}, "ground_state": {"method": "r²SCAN+U", "program": "dft", "energy_above_hull_meV_per_atom": 85, "magnetic_order": "antiferromagnetic"}, "notes_on_the_results": {"notes": ["By Löwdin's projections, Sb1's p orbital along the axis of Vzz holds 0.61 electrons, and the two across it 0.56 each on average; Sb2's p orbital along the axis of Vzz holds 0.60 electrons, and the two across it 0.56 each on average. These counts move charge from anions to cations, so they compare only between sites with like neighbours, and to about 0.03 electron. In our tests an imbalance of under 0.2 electron followed the gradient poorly.", "Where the asymmetry is near 1, Vzz's sign and axis say little.", "The remaining notes are on the crystal's structure and ground state.", "The crystal's structure is within 0.1 Å of space group Cm.", "The electrons with a U may settle in several states, and this is the lowest that a search found in this cell."]}, "run_times": {"this_property": ["r²SCAN+U single point with electric field gradients (48 atoms, 84 k-points, spin-polarised): 18 min on 16 vCPUs (AMD EPYC).", "r²SCAN+U single point (48 atoms, 84 k-points, spin-polarised): 15 min on 16 vCPUs (AMD EPYC).", "Together these used 8.8 vCPU-hours."]}}